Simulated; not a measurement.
{"material": "amorphous Nb₆₈Al₃₂ oxide", "family": "optical oxide films and glasses", "design": {"base": "Nb", "second": "Al", "second_percent": 32, "third": null, "third_percent": 0, "fourth": null, "fourth_percent": 0}, "nominal_atomic_percent": {"Al": 10.06, "Nb": 21.38, "O": 68.55}, "method": "One cell of this glass, which learned potentials quenched from the melt and DFT then relaxed. One cell's values scatter about the glass's. Springs kept the hot anions from pairing. So fast a quench leaves more disorder than a real glass has, and the composition may really crystallise or unmix. VASP then calculated the cells in r²SCAN+rVV10 at one k-point, without spin. A cell counts as relaxed if no force is over 0.15 eV/Å. A learned potential proposes how the ions follow a strain or a field, and directions in which it slides are pinned. That can leave one cell's modulus a fifth too high. The moduli are Voigt's averages, an upper bound. Neighbours are counted within 1.32 times the cation's usual distance to its three nearest anions, and their means are over the cations. The mean bond length averages each kind of bond's median. The formation energy is from the elements' crystals and molecules, whose runs had their own cutoff and k-meshes, with no correction. The electrons' responses are plain r²SCAN's. The spectrum is of independent electrons on a finer mesh, with the empty bands raised by HSE06's shift. Tauc's line is fitted where α is 30,000 to 200,000 per cm, and no gap is given where it ends well below the cells' lowest transitions. The index is at 633 nm, from ε∞ in a finite field, with that spectrum's dispersion.", "check_against_measurements": {"summary": "Against measurements on dense films and bulk glasses of oxides and oxynitrides, this method's mean error, and its root-mean-square error in a change, were: density 1% low and 5% (45 cases); Young's modulus 18% low and 21% (29 cases); index 1% high and 3% (34 cases); dielectric constant κ 3% low and 37% (76 cases); Tauc gap 13% low and 23% (31 cases, and 1 with no value). Over amorphous materials of all sorts, they were 1% high and 2% for 50 bond lengths, and 1% high and 13% for 53 coordination numbers. No formation energy or thermal conductivity was compared.", "properties": {"density": {"bar": "met", "least_change_taken_as_resolved": "12%"}, "Young's modulus": {"bar": "missed, with an error in a change of 21% (23% among films), against a bar of 11% and 64% for predicting no change", "least_change_taken_as_resolved": "26%"}, "refractive index": {"bar": "missed, with an error in a change of 4.1% among films, against a bar of 3.5% and 19% for predicting no change", "least_change_taken_as_resolved": "7%"}, "dielectric constant κ": {"bar": "missed, with an error in a change of 37% (45% among films), against a bar of 15% and 90% for predicting no change", "least_change_taken_as_resolved": "57%"}, "Tauc gap": {"bar": "missed, with an error in a change of 23%, against a bar of 9% and 39% for predicting no change", "least_change_taken_as_resolved": "26%"}, "mean bond length": {"bar": "missed, with an error in a change of 2.7% among films, against a bar of 2% and 22% for predicting no change", "least_change_taken_as_resolved": "4%"}, "mean coordination number": {"bar": "missed, with an error in a change of 13% (15% among films), against a bar of 10% and 69% for predicting no change", "least_change_taken_as_resolved": "17%"}}}, "atoms_in_the_cell": {"Al": 10, "Nb": 22, "O": 70}, "density_g_per_cm3": 4.208, "youngs_modulus_gpa": 89.096, "mean_coordination": 5.312, "mean_bond_length_angstrom": 1.93, "formation_energy_ev_per_atom": -2.93, "static_dielectric_constant": 15.926, "refractive_index": 2.07, "tauc_gap_ev": 4.172, "bulk_modulus_gpa": 70.117, "shear_modulus_gpa": 34.581, "electronic_dielectric_constant": 4.088, "hse06_gap_between_levels_at_gamma_ev": 3.598, "failures": [], "structure_from_the_learned_potential": {"cubic_cell_side_angstrom": 11.079, "positions_angstrom": {"Al": [[8.91, 2.006, 4.574], [6.296, 7.885, 0.672], [8.695, 6.705, 5.832], [5.257, 10.635, 10.776], [2.11, 2.79, 6.884], [10.204, 6.901, 8.686], [0.464, 2.879, 0.506], [5.222, 9.611, 4.968], [6.533, 3.468, 3.846], [4.385, 1.456, 5.296]], "Nb": [[4.605, 0.974, 2.467], [1.266, 9.125, 9.701], [7.7, 10.153, 3.211], [0.138, 4.731, 5.054], [6.895, 2.884, 7.265], [6.696, 6.445, 8.396], [6.486, 6.898, 3.628], [2.568, 5.941, 7.313], [8.053, 3.38, 1.278], [2.188, 5.756, 10.85], [3.66, 1.998, 9.974], [8.276, 0.586, 9.921], [10.526, 0.314, 6.998], [10.835, 10.025, 3.942], [4.262, 8.55, 7.766], [5.585, 4.902, 0.389], [9.676, 8.827, 0.508], [1.617, 0.131, 0.999], [1.248, 1.933, 3.835], [10.304, 5.47, 1.817], [10.573, 3.528, 8.464], [0.636, 8.255, 6.445]], "O": [[0.67, 3.974, 6.892], [5.045, 1.161, 0.659], [7.49, 2.988, 5.41], [4.622, 9.906, 6.568], [1.115, 6.225, 5.848], [8.192, 7.363, 4.295], [1.649, 10.933, 10.078], [7.147, 6.629, 6.607], [5.896, 6.472, 10.381], [2.921, 1.751, 2.791], [0.956, 4.637, 0.72], [0.531, 1.714, 1.889], [10.646, 5.229, 9.19], [6.132, 3.789, 1.929], [4.751, 3.506, 10.413], [9.497, 5.168, 5.498], [4.422, 10.999, 4.215], [0.604, 1.698, 7.511], [6.533, 0.268, 2.482], [9.947, 7.396, 6.917], [9.981, 3.576, 1.199], [0.46, 0.58, 5.006], [8.936, 3.443, 7.785], [10.751, 2.517, 10.031], [9.383, 10.626, 0.137], [0.085, 5.757, 3.411], [6.945, 10.001, 4.859], [3.132, 8.995, 9.133], [10.429, 8.39, 9.752], [2.671, 7.946, 6.595], [6.895, 8.637, 2.392], [3.078, 4.385, 6.551], [9.168, 1.213, 6.198], [5.175, 7.933, 4.467], [0.67, 9.527, 0.587], [6.002, 8.281, 8.434], [10.481, 2.871, 4.366], [5.193, 2.292, 3.904], [3.681, 5.472, 0.762], [7.298, 1.71, 8.676], [2.154, 2.046, 0.11], [8.526, 5.327, 2.165], [5.132, 9.073, 0.319], [10.282, 9.733, 5.876], [3.298, 10.708, 1.423], [6.231, 5.17, 4.202], [1.896, 7.533, 10.79], [4.372, 0.371, 9.478], [1.636, 3.705, 4.144], [2.461, 5.147, 9.13], [0.811, 9.717, 7.766], [6.898, 10.564, 10.108], [8.034, 8.15, 0.216], [8.406, 6.602, 8.946], [6.337, 4.475, 8.011], [2.918, 2.499, 8.423], [5.354, 1.98, 6.659], [1.116, 10.653, 2.866], [0.765, 8.502, 4.522], [0.969, 7.2, 8.232], [9.181, 0.31, 3.781], [9.616, 9.256, 2.574], [9.55, 0.025, 8.586], [5.951, 6.464, 1.77], [4.345, 6.543, 7.721], [10.514, 7.029, 0.923], [8.089, 1.812, 0.314], [2.68, 1.791, 5.525], [8.002, 2.677, 3.109], [7.367, 4.385, 10.902]]}}, "structure_relaxed_by_dft": {"cubic_cell_side_angstrom": 11.066, "positions_angstrom": {"Al": [[8.892, 1.992, 4.587], [6.295, 7.863, 0.666], [8.689, 6.686, 5.816], [5.253, 10.617, 10.749], [2.1, 2.788, 6.879], [10.19, 6.9, 8.684], [0.467, 2.864, 0.506], [5.205, 9.605, 4.943], [6.518, 3.465, 3.849], [4.373, 1.444, 5.302]], "Nb": [[4.6, 1.001, 2.457], [1.27, 9.109, 9.696], [7.686, 10.143, 3.205], [0.152, 4.726, 5.034], [6.882, 2.877, 7.271], [6.687, 6.444, 8.382], [6.487, 6.895, 3.627], [2.569, 5.936, 7.292], [8.048, 3.376, 1.296], [2.175, 5.749, 10.842], [3.652, 1.986, 9.957], [8.279, 0.584, 9.923], [10.517, 0.301, 6.997], [10.822, 9.994, 3.935], [4.258, 8.563, 7.741], [5.58, 4.891, 0.394], [9.684, 8.818, 0.515], [1.626, 0.127, 1.016], [1.23, 1.912, 3.838], [10.302, 5.453, 1.799], [10.562, 3.538, 8.455], [0.631, 8.254, 6.431]], "O": [[0.68, 3.99, 6.894], [5.027, 1.158, 0.639], [7.478, 2.973, 5.41], [4.619, 9.926, 6.548], [1.114, 6.227, 5.838], [8.203, 7.366, 4.282], [1.634, 10.929, 10.074], [7.143, 6.635, 6.595], [5.901, 6.469, 10.374], [2.903, 1.752, 2.772], [0.961, 4.614, 0.736], [0.512, 1.706, 1.89], [10.642, 5.237, 9.203], [6.099, 3.769, 1.939], [4.731, 3.501, 10.398], [9.492, 5.154, 5.478], [4.405, 10.994, 4.193], [0.593, 1.711, 7.484], [6.51, 0.262, 2.466], [9.94, 7.375, 6.906], [9.97, 3.557, 1.2], [0.457, 0.556, 5.02], [8.927, 3.456, 7.767], [10.746, 2.511, 10.014], [9.379, 10.622, 0.162], [0.078, 5.763, 3.401], [6.925, 10.015, 4.854], [3.129, 8.993, 9.118], [10.413, 8.408, 9.724], [2.668, 7.954, 6.578], [6.88, 8.625, 2.393], [3.082, 4.378, 6.537], [9.142, 1.19, 6.199], [5.173, 7.921, 4.472], [0.677, 9.501, 0.611], [5.993, 8.283, 8.427], [10.473, 2.854, 4.375], [5.173, 2.296, 3.919], [3.673, 5.483, 0.752], [7.301, 1.708, 8.673], [2.148, 2.05, 0.114], [8.514, 5.306, 2.158], [5.127, 9.058, 0.318], [10.244, 9.696, 5.85], [3.307, 10.683, 1.425], [6.258, 5.167, 4.214], [1.887, 7.533, 10.774], [4.368, 0.36, 9.447], [1.638, 3.695, 4.134], [2.461, 5.156, 9.117], [0.815, 9.722, 7.727], [6.9, 10.545, 10.094], [8.035, 8.146, 0.233], [8.401, 6.601, 8.943], [6.321, 4.472, 8.021], [2.895, 2.505, 8.418], [5.338, 1.977, 6.665], [1.124, 10.669, 2.887], [0.789, 8.488, 4.505], [0.968, 7.209, 8.228], [9.165, 0.307, 3.762], [9.613, 9.225, 2.568], [9.563, 0.035, 8.591], [5.966, 6.44, 1.769], [4.355, 6.557, 7.677], [10.501, 6.99, 0.866], [8.075, 1.81, 0.321], [2.664, 1.786, 5.517], [7.986, 2.665, 3.117], [7.345, 4.36, 10.891]]}}, "run_times": ["melt and quench on the learned potential PET-MAD-S 1.6 (with VASP's single points, to correct its pressure), 6 runs (101 to 102 atoms): 6,811 to 16,386 s each on 4 vCPUs (AMD EPYC).", "r²SCAN+rVV10 relaxation in VASP, 6 runs (101 to 102 atoms): 446 to 1,905 s each on 16 vCPUs (AMD EPYC, Intel Xeon).", "r²SCAN response to a field in VASP, 4 runs (101 to 102 atoms): 2,357 to 4,189 s each on 16 vCPUs (AMD EPYC).", "r²SCAN+rVV10 force constants in VASP, 4 runs (101 to 102 atoms): 548 to 1,974 s each on 16 vCPUs (AMD EPYC).", "r²SCAN+rVV10 elastic constants in VASP, 6 runs (101 to 102 atoms): 969 to 2,019 s each on 16 vCPUs (AMD EPYC, Intel Xeon).", "HSE06 levels in VASP, 4 runs (101 to 102 atoms): 209 to 569 s each on 16 vCPUs (AMD EPYC).", "r²SCAN optical spectrum in VASP, 4 runs (101 to 102 atoms): 698 to 1,546 s each on 16 vCPUs (AMD EPYC, Intel Xeon)."]}